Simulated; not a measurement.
{"formula": "Ba2Ca(BO3)2", "space_group": "C2/m", "property": "point defect", "of": {"defect": "Ca on Ba's site"}, "method": {"name": "HSE06 supercell at one k-point, with the atoms held where r²SCAN left them after a search in PBEsol, and corrected for its size", "program": "VASP 6.6.1, with our DFT code for the band gap and the permittivities, and pydefect 0.10.1 for the correction", "known_error": "This sort of defect wasn't checked systematically, but donors' levels deeper than 0.1 eV were 0.3 eV from measured ones on average, and anion vacancies' 0.5 eV; it binds localised holes less deeply than our study in r²SCAN, by up to 2 eV in the widest gaps."}, "notes": ["Charges from +2 to −2 were calculated, in a supercell of 66 atoms whose images lie 9.7 Å apart. There, at one mean-value k-point, away from Γ, VASP relaxed 19 defect structures with PBEsol, and then, with r²SCAN, the best at each charge that the defect held. A relaxation stops, often at its first step in the second functional, once it is predicted to gain under 4 meV more in the first or 8 meV in the second, and that gain is counted. One that runs out of steps may have up to 50 meV left. The size correction (after Kumagai and Oba) uses a static permittivity of 10.9 to 13.0 by axis.", "An electron that might trap itself beside it wasn't sought.", "The remaining notes are on the crystal's structure and ground state.", "The gap in r²SCAN is typically 20 to 30% too narrow, by our tests."], "caution": "Some of these results are doubtful; see the notes after them.", "structure": {"cell": {"a": 9.674, "b": 5.446, "c": 6.64, "beta": 119.52}, "sites": [["Ba", "4i", 0.2115, 0, 0.6843], ["Ca", "2a", 0, 0, 0], ["B", "4i", 0.4371, 0, 0.2449], ["O", "4i", 0.2771, 0, 0.1763], ["O", "8j", 0.0176, 0.2805, 0.2733]], "relaxed_in": "r²SCAN", "starting_structure": "a measured one from the Crystallography Open Database"}, "values": {"stable_charges": null, "transition_levels": null}, "ground_state": {"method": "r²SCAN", "program": "our DFT code", "energy_above_hull_meV_per_atom": 0, "magnetic_order": "none"}, "notes_on_the_results": {"notes": ["VASP then ran HSE06 on four of the defect's structures and on the perfect cell, with the atoms held. Those are the states that were stable in r²SCAN or might become so, and the hybrid hasn't tested any other charge. The valence-band top is the perfect cell's highest level, moved by r²SCAN's step from its k-point to the true top, and the gap of 5.9 eV is HSE06's by our DFT code.", "Its levels in HSE06 aren't settled, since the study in r²SCAN, with self-interaction taken out, traps a hole on it, and the hybrid binds it less than that study does, and by under 0.6 eV if at all, on a structure from that study.", "Counting from the valence-band top, the study from r²SCAN's energies, in the same gap, has (+1/0) at 0.96 eV; (0/−2) at 5.38 eV. That study's energy at a charge of +1 isn't plain r²SCAN's, whose self-interaction tends to spread a carrier. The trapped hole's energy is taken from its orbital, as calculated in the same structure without that carrier.", "These further numbers aren't settled. By HSE06's own states, at +1, 0, −1 and −2, (+1/0) lies 0.29 eV above the valence-band top, and (0/−2) lies 0.46 eV below the conduction-band bottom."]}, "run_times": {"this_property": ["Our DFT code, r²SCAN single point (11 atoms, 60 k-points): 13 s on 4 vCPUs (AMD EPYC).", "Our DFT code, HSE06 single point (11 atoms, 36 k-points): 19 s on 16 vCPUs (AMD EPYC).", "Our DFT code, r²SCAN single point with band energies (11 atoms, 135 k-points, bands at 4 k-points): 17 s on 4 vCPUs (AMD EPYC).", "Our DFT code, r²SCAN DFPT Γ-point phonons, permittivity and Born charges with their ground state (11 atoms, 60 k-points, further k-points of its own for the field's response): 18 s on 16 vCPUs (AMD EPYC).", "pydefect, finite-size charge corrections, 32 runs: 2 to 8 s each on 4 vCPUs (AMD EPYC), summing to 2.0 min.", "Its runs, timed or not, include those on the perfect crystal, and the semilocal search for the defect's structures."]}}